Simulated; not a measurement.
{"material": "amorphous Al₅₂Si₄₈ oxide", "nominal_atomic_percent": {"Al": 18.98, "O": 63.5, "Si": 17.52}, "how_its_cells_were_made": "The learned potential PET-MAD-S 1.6 cooled 6 melts of about 100 atoms (starting temperature 3800 to 4300 K) at 84 to 94 K/ps, with its pressure corrected to DFT's, to 45% of their starting temperature, and then to 300 K in a few ps. VASP, in r²SCAN+rVV10 without spin, then relaxed each glass's atoms and volume at 0 K. Springs kept the hot anions from pairing. So fast a quench leaves more disorder than a real glass has, and the composition may really crystallise or unmix.", "cell": "Number 2 of 6. One cell's values scatter about the glass's.", "atoms_in_the_cell": {"Al": 20, "O": 66, "Si": 18}, "structure": {"method": "A learned potential's quench, last relaxed in r²SCAN+rVV10 by our DFT code.", "cubic_cell_side_angstrom": 10.978, "positions_angstrom": {"Al": [[9.6, 9.68, 2.14], [4.7, 2.02, 7.85], [4.17, 3.88, 1.51], [10.33, 7.41, 6.3], [5.44, 5.02, 3.66], [5.08, 1.51, 10.77], [6.74, 2.99, 1.52], [8.73, 5.48, 10.95], [5.41, 0.01, 5.65], [2.65, 1.25, 1.52], [7.4, 8.8, 6.74], [2.51, 2.95, 9.85], [3.24, 9.54, 3.52], [1.6, 9.8, 1.59], [4.89, 8.43, 7.66], [7.37, 2.5, 4.74], [0.9, 9.23, 7.47], [0.44, 10.23, 4.63], [2.1, 3.36, 6.63], [4.76, 7.17, 2.0]], "O": [[4.08, 0.9, 6.62], [3.13, 10.76, 2.28], [1.22, 4.5, 3.68], [8.34, 9.97, 7.53], [8.87, 7.33, 7.26], [7.84, 6.18, 9.64], [7.52, 5.1, 7.27], [4.94, 5.11, 7.12], [2.54, 9.78, 7.35], [10.17, 2.63, 1.79], [0.83, 2.81, 9.61], [9.62, 4.77, 3.32], [5.77, 9.67, 6.74], [10.79, 9.82, 8.63], [1.5, 0.29, 5.55], [0.3, 5.04, 8.34], [10.7, 6.11, 5.28], [6.06, 2.81, 7.14], [5.23, 8.69, 0.79], [8.63, 8.47, 2.81], [9.53, 6.77, 0.77], [0.8, 7.41, 7.47], [6.47, 1.04, 4.86], [8.01, 4.35, 1.25], [3.81, 7.44, 6.71], [2.87, 2.84, 2.36], [2.78, 2.93, 5.08], [5.52, 3.47, 2.76], [0.02, 8.85, 1.32], [8.95, 0.44, 9.64], [5.24, 1.11, 9.16], [9.51, 3.17, 8.21], [9.5, 0.27, 1.27], [10.89, 9.07, 5.88], [8.85, 2.65, 5.64], [3.22, 1.72, 10.91], [1.19, 6.53, 0.41], [0.44, 2.99, 6.46], [10.27, 10.88, 3.4], [7.92, 2.67, 3.03], [4.18, 5.62, 4.71], [1.46, 9.43, 3.45], [4.42, 5.48, 2.13], [3.79, 6.95, 0.2], [10.07, 0.87, 7.19], [3.88, 10.2, 4.99], [9.95, 4.39, 10.5], [7.43, 1.76, 0.43], [6.31, 9.56, 2.91], [0.83, 1.85, 3.47], [7.39, 8.31, 5.07], [2.51, 6.24, 9.13], [3.69, 8.05, 2.93], [4.38, 8.78, 9.26], [6.32, 6.91, 3.01], [2.91, 4.41, 10.97], [7.49, 10.07, 0.51], [0.98, 0.57, 1.32], [0.29, 6.75, 2.82], [6.5, 7.56, 7.78], [2.55, 9.26, 0.2], [6.51, 4.19, 5.01], [5.3, 0.37, 1.09], [3.12, 2.93, 8.13], [2.35, 5.26, 6.71], [5.33, 3.17, 0.36]], "Si": [[1.47, 6.02, 7.93], [8.32, 0.48, 0.12], [2.88, 10.83, 6.19], [7.19, 8.25, 3.5], [3.88, 5.94, 6.22], [10.76, 1.18, 2.31], [2.54, 5.99, 10.73], [7.71, 6.48, 8.09], [1.9, 3.04, 3.74], [3.9, 8.57, 10.73], [10.96, 7.17, 1.3], [10.96, 5.53, 3.82], [10.61, 3.79, 9.2], [9.05, 3.64, 2.36], [6.09, 10.0, 1.35], [9.52, 10.75, 8.26], [6.28, 4.31, 6.65], [9.94, 2.44, 6.8]]}}, "density": {"method": "The volume that VASP's r²SCAN+rVV10 gave after the learned potential's quench.", "known_error": "It was 4% from the measured density (root mean square) in 45 oxide glasses and dense films.", "g_per_cm3": 2.64}, "thermal_conductivity": {"method": "Calculated by the harmonic theory of Allen and Feldman, in r²SCAN+rVV10 without spin, by our plane-wave PAW DFT code. That relaxed the cell's atoms again at its volume, to 0.003 eV/Å, and found its force constants by perturbation theory, at 500 eV and Γ. They were interpolated to 4×4×4 wavevectors, with the long-ranged forces of the Born charges. A mode's diffusivity sums its couplings to the others by the heat flux, and we gave that sum's delta function a Gaussian's standard deviation of 1.5 meV, which is four spacings of the lower half of the modes. The modes have Bose–Einstein statistics, and the structure is frozen at every temperature. Anharmonicity, the long free paths of sound waves, any electrons' heat and a film's interfaces are left out.", "known_error": "It usually reads low, and it failed its check on films. For about 55 bulk oxide glasses at room temperature, it gave a median 0.8 of the measured value, and 0.65 to 1.1 for eight in ten. About a quarter of those were measured as diffusivities, which we multiplied by our own heat capacities. For 19 oxide and nitride films the median was 0.8 too, but that range was 0.5 to 1.6, and it predicted the changes between one laboratory's films no better than assuming none. In–Zn and In–Ga–Zn oxides read 0.45 to 0.75, and no oxide of Hf or Zr could be checked. Other temperatures are nearly unchecked, and the cold values can be much lower still, as Si₃N₄'s was at 100 K.", "at_300_k_w_per_m_k": 1.06, "along_x_y_and_z_at_300_k_w_per_m_k": [1.07, 1.02, 1.08], "by_temperature_w_per_m_k": {"100 K": 0.484, "150 K": 0.7, "200 K": 0.857, "250 K": 0.972, "300 K": 1.06, "400 K": 1.17, "500 K": 1.24, "600 K": 1.29}}, "dielectric_response": {"method": "Perturbation theory in r²SCAN+rVV10 by our DFT code, on a shifted 2×2×2 mesh, with the ions' part from the harmonic modes at Γ. One soft mode can dominate that part in a cell.", "known_error": "These weren't themselves checked against measurements. In 356 oxide cells both constants were a median 2% above those of a method in VASP, whose static constant erred by about 25% against measured oxides. That one was 1.6 to 1.8 times too high for five of nine films with much La or Zr, and only 0.4 to 0.6 of the four highest measured constants, those of Nb₂O₅, SrTa₂O₆, LaLuO₃ and a bismuth borate.", "electronic_dielectric_constant": 2.45, "static_dielectric_constant": 6.15, "mean_born_charges_e": {"Al": 2.72, "O": -1.7, "Si": 3.21}}, "run_times": ["r²SCAN+rVV10 relaxation, perturbation theory with a field and Allen–Feldman sums in our DFT code (104 atoms): 418 s on 16 vCPUs (AMD EPYC)."]}